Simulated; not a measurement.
{"material": "amorphous La₅₅Al₄₅ oxynitride with 40% N", "family": "amorphous high-κ oxides", "design": {"base": "La", "second": "Al", "second_percent": 45, "third": null, "third_percent": 0, "fourth": null, "fourth_percent": 0, "nitrogen": 40}, "nominal_atomic_percent": {"Al": 20.0, "La": 24.44, "N": 22.22, "O": 33.33}, "method": "One cell of this glass, which learned potentials quenched from the melt and DFT then relaxed. One cell's values scatter about the glass's. Springs kept the hot anions from pairing. So fast a quench leaves more disorder than a real glass has, and the composition may really crystallise or unmix. VASP then calculated the cells in r²SCAN+rVV10 at one k-point, without spin. A cell counts as relaxed if no force is over 0.15 eV/Å. A learned potential proposes how the ions follow a strain or a field, and directions in which it slides are pinned. That can leave one cell's modulus a fifth too high. The moduli are Voigt's averages, an upper bound. Neighbours are counted within 1.32 times the cation's usual distance to its three nearest anions, and their means are over the cations. The mean bond length averages each kind of bond's median. The formation energy is from the elements' crystals and molecules, whose runs had their own cutoff and k-meshes, with no correction. The electrons' responses are plain r²SCAN's. The spectrum is of independent electrons on a finer mesh, with the empty bands raised by HSE06's shift. Tauc's line is fitted where α is 30,000 to 200,000 per cm, and no gap is given where it ends well below the cells' lowest transitions. The index is at 633 nm, from ε∞ in a finite field, with that spectrum's dispersion.", "check_against_measurements": {"summary": "Against measurements on dense films and bulk glasses of oxides and oxynitrides, this method's mean error, and its root-mean-square error in a change, were: density 1% low and 5% (45 cases); Young's modulus 18% low and 21% (29 cases); index 1% high and 3% (34 cases); dielectric constant κ 3% low and 37% (76 cases); Tauc gap 13% low and 23% (31 cases, and 1 with no value). Over amorphous materials of all sorts, they were 1% high and 2% for 50 bond lengths, and 1% high and 13% for 53 coordination numbers. No formation energy or thermal conductivity was compared.", "properties": {"density": {"bar": "met", "least_change_taken_as_resolved": "12%"}, "Young's modulus": {"bar": "missed, with an error in a change of 21% (23% among films), against a bar of 11% and 64% for predicting no change", "least_change_taken_as_resolved": "26%"}, "refractive index": {"bar": "missed, with an error in a change of 4.1% among films, against a bar of 3.5% and 19% for predicting no change", "least_change_taken_as_resolved": "7%"}, "dielectric constant κ": {"bar": "missed, with an error in a change of 37% (45% among films), against a bar of 15% and 90% for predicting no change", "least_change_taken_as_resolved": "57%"}, "Tauc gap": {"bar": "missed, with an error in a change of 23%, against a bar of 9% and 39% for predicting no change", "least_change_taken_as_resolved": "26%"}, "mean bond length": {"bar": "missed, with an error in a change of 2.7% among films, against a bar of 2% and 22% for predicting no change", "least_change_taken_as_resolved": "4%"}, "mean coordination number": {"bar": "missed, with an error in a change of 13% (15% among films), against a bar of 10% and 69% for predicting no change", "least_change_taken_as_resolved": "17%"}}}, "known_limit": "In the comparison with measurements, five of nine films with much La or Zr had a calculated κ of 1.6 to 1.8 times the measured one, though two of LaLuO₃ had a third too little. So a rise in κ that comes from adding either may not be real.", "atoms_in_the_cell": {"Al": 20, "La": 24, "N": 22, "O": 33}, "density_g_per_cm3": 5.209, "youngs_modulus_gpa": 98.703, "mean_coordination": 5.159, "mean_bond_length_angstrom": 2.281, "formation_energy_ev_per_atom": -2.617, "static_dielectric_constant": 20.512, "refractive_index": 2.198, "tauc_gap_ev": 3.372, "bulk_modulus_gpa": 88.939, "shear_modulus_gpa": 37.529, "electronic_dielectric_constant": 4.569, "hse06_gap_between_levels_at_gamma_ev": 3.018, "failures": [], "structure_from_the_learned_potential": {"cubic_cell_side_angstrom": 11.464, "positions_angstrom": {"Al": [[8.484, 1.738, 2.242], [5.459, 6.189, 6.283], [10.395, 7.785, 0.229], [0.671, 4.713, 4.145], [0.055, 4.944, 7.114], [3.482, 3.059, 9.233], [4.54, 5.334, 9.911], [9.048, 9.253, 5.632], [5.06, 7.822, 8.841], [10.237, 2.838, 11.261], [8.616, 0.65, 7.119], [5.306, 5.607, 1.121], [3.123, 3.988, 6.251], [1.971, 6.26, 6.07], [6.265, 0.002, 1.045], [3.185, 0.74, 0.191], [0.565, 10.0, 10.996], [10.643, 7.2, 5.514], [7.784, 0.249, 4.193], [9.834, 3.202, 8.29]], "La": [[2.485, 9.111, 6.846], [11.226, 11.288, 5.368], [0.686, 7.956, 2.855], [5.344, 11.286, 9.399], [7.657, 6.895, 4.121], [10.127, 5.16, 1.787], [8.751, 11.459, 10.354], [0.457, 1.244, 2.112], [5.854, 3.137, 3.612], [3.514, 10.873, 3.003], [7.036, 3.396, 10.637], [0.865, 1.067, 8.966], [5.919, 10.048, 6.177], [6.156, 2.513, 7.1], [7.357, 7.685, 0.015], [3.878, 7.014, 3.519], [9.495, 3.18, 4.968], [1.138, 6.164, 9.895], [8.374, 6.114, 8.096], [2.468, 4.159, 1.261], [3.467, 8.608, 0.083], [9.152, 9.758, 2.328], [10.659, 8.928, 8.302], [3.034, 1.001, 5.956]], "N": [[6.047, 5.616, 10.926], [2.922, 8.76, 2.33], [9.364, 10.45, 6.979], [7.745, 9.859, 4.431], [8.93, 7.498, 6.274], [4.259, 2.929, 5.244], [10.692, 5.905, 4.181], [9.089, 7.444, 1.673], [7.677, 1.411, 5.599], [0.245, 6.462, 0.514], [1.271, 11.067, 7.231], [10.713, 8.967, 4.698], [1.509, 0.227, 3.867], [3.697, 5.749, 6.407], [6.873, 0.846, 2.632], [1.32, 4.467, 5.845], [7.462, 0.68, 8.562], [11.085, 9.435, 0.958], [9.437, 7.73, 10.017], [4.499, 10.997, 0.621], [4.882, 0.558, 7.267], [0.434, 6.813, 7.123]], "O": [[1.36, 8.682, 10.043], [2.748, 1.765, 1.548], [9.095, 4.139, 11.391], [5.62, 8.753, 10.218], [3.721, 6.845, 9.461], [3.875, 10.19, 5.245], [8.323, 3.388, 2.877], [4.934, 3.989, 1.703], [2.968, 4.419, 10.287], [9.821, 4.537, 6.833], [2.067, 7.641, 4.976], [9.506, 1.52, 0.821], [11.404, 4.186, 8.718], [5.659, 7.598, 5.182], [6.68, 5.061, 5.52], [6.139, 6.598, 2.311], [10.982, 10.783, 9.77], [8.133, 3.734, 8.591], [3.399, 1.538, 10.074], [9.484, 0.781, 3.471], [10.075, 1.836, 7.079], [10.14, 2.056, 9.71], [1.662, 11.349, 11.284], [5.077, 3.805, 9.028], [2.689, 2.887, 7.701], [6.082, 6.728, 7.901], [3.699, 6.333, 1.006], [7.481, 10.145, 0.662], [11.414, 3.24, 3.44], [0.301, 3.212, 0.519], [6.695, 1.145, 11.212], [4.532, 9.154, 7.866], [1.948, 5.42, 3.136]]}}, "structure_relaxed_by_dft": {"cubic_cell_side_angstrom": 11.45, "positions_angstrom": {"Al": [[8.46, 1.751, 2.231], [5.479, 6.158, 6.259], [10.381, 7.792, 0.264], [0.679, 4.719, 4.144], [0.078, 4.933, 7.116], [3.46, 3.051, 9.223], [4.528, 5.315, 9.908], [9.051, 9.245, 5.662], [5.033, 7.807, 8.804], [10.21, 2.855, 11.237], [8.585, 0.676, 7.129], [5.322, 5.554, 1.115], [3.118, 3.963, 6.242], [1.997, 6.239, 6.074], [6.237, 0.0, 1.047], [3.174, 0.738, 0.187], [0.56, 10.011, 10.983], [10.645, 7.18, 5.55], [7.786, 0.254, 4.191], [9.823, 3.211, 8.261]], "La": [[2.428, 9.11, 6.804], [11.193, 11.312, 5.384], [0.69, 8.038, 2.893], [5.33, 11.263, 9.378], [7.714, 6.856, 4.088], [10.14, 5.166, 1.789], [8.729, 0.005, 10.312], [0.416, 1.211, 2.051], [5.851, 3.156, 3.624], [3.454, 10.883, 2.991], [7.047, 3.347, 10.573], [0.841, 1.109, 8.962], [5.923, 9.969, 6.138], [6.171, 2.539, 7.081], [7.363, 7.655, 11.434], [3.899, 7.001, 3.494], [9.496, 3.189, 4.946], [1.107, 6.163, 9.916], [8.377, 6.126, 8.112], [2.454, 4.14, 1.268], [3.455, 8.586, 0.076], [9.12, 9.793, 2.295], [10.643, 8.947, 8.299], [3.077, 0.97, 5.999]], "N": [[6.053, 5.578, 10.902], [2.926, 8.761, 2.313], [9.27, 10.437, 7.042], [7.801, 9.85, 4.425], [8.93, 7.49, 6.291], [4.263, 2.889, 5.267], [10.67, 5.898, 4.192], [9.074, 7.458, 1.696], [7.7, 1.414, 5.591], [0.261, 6.486, 0.534], [1.265, 11.099, 7.242], [10.752, 8.971, 4.819], [1.38, 0.081, 3.786], [3.721, 5.71, 6.388], [6.878, 0.819, 2.63], [1.331, 4.462, 5.84], [7.455, 0.827, 8.593], [11.06, 9.448, 0.955], [9.449, 7.704, 10.017], [4.474, 10.963, 0.62], [4.91, 0.534, 7.248], [0.453, 6.797, 7.124]], "O": [[1.363, 8.709, 10.028], [2.721, 1.748, 1.554], [9.073, 4.162, 11.381], [5.654, 8.741, 10.157], [3.718, 6.827, 9.455], [3.896, 10.171, 5.203], [8.306, 3.399, 2.878], [4.91, 3.953, 1.716], [2.955, 4.405, 10.284], [9.833, 4.53, 6.819], [2.077, 7.603, 4.968], [9.473, 1.536, 0.803], [11.39, 4.167, 8.719], [5.685, 7.556, 5.149], [6.677, 5.005, 5.5], [6.149, 6.499, 2.346], [10.957, 10.786, 9.769], [8.133, 3.773, 8.544], [3.381, 1.525, 10.056], [9.479, 0.808, 3.451], [10.071, 1.833, 7.072], [10.093, 2.076, 9.689], [1.631, 11.366, 11.299], [5.053, 3.787, 9.003], [2.662, 2.867, 7.693], [6.088, 6.742, 7.865], [3.73, 6.318, 0.998], [7.458, 10.133, 0.64], [11.41, 3.252, 3.417], [0.296, 3.213, 0.494], [6.647, 1.139, 11.207], [4.475, 9.136, 7.84], [1.958, 5.406, 3.134]]}}, "run_times": ["melt and quench on the learned potential PET-MAD-S 1.6 (with VASP's single points, to correct its pressure), 6 runs (99 atoms): 5,556 to 8,285 s each on 4 vCPUs (AMD EPYC).", "r²SCAN+rVV10 relaxation in VASP, 6 runs (99 atoms): 532 to 1,629 s each on 16 vCPUs (AMD EPYC).", "r²SCAN response to a field in VASP, 4 runs (99 atoms): 2,851 to 3,689 s each on 16 vCPUs (AMD EPYC).", "r²SCAN+rVV10 force constants in VASP, 4 runs (99 atoms): 810 to 1,545 s each on 16 vCPUs (AMD EPYC).", "r²SCAN+rVV10 elastic constants in VASP, 6 runs (99 atoms): 1,373 to 2,119 s each on 16 vCPUs (AMD EPYC, Intel Xeon).", "HSE06 levels in VASP, 4 runs (99 atoms): 320 to 475 s each on 16 vCPUs (AMD EPYC).", "r²SCAN optical spectrum in VASP, 4 runs (99 atoms): 683 to 1,779 s each on 16 vCPUs (AMD EPYC, Intel Xeon)."]}